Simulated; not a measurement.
{"property": "capture of carriers at a defect's level", "host": "wurtzite GaN", "formula": "GaN", "space_group": "P6_3mc", "defect": "Sn on a site of Ga next to an interstitial N", "symbol": "Sn_Ga–N_i", "level": "(+1/0)", "series": ["Capture at the levels of Sn_Ga–N_i in wurtzite GaN", "Capture at the (+1/0) level of Sn_Ga in wurtzite GaN, alone and with a neighbouring defect", "Capture at the (+1/0) level of N_i in wurtzite GaN, alone and with a neighbouring defect"], "method": "Every value is calculated by DFT, and not measured, in our plane-wave PAW DFT code. Each is under its method's name: the screened hybrid HSE06; DD-r²SCAN, which is r²SCAN with a share of 1/ε∞ = 0.184 of unscreened exact exchange; the middle-range hybrid HISS; or plain r²SCAN, whose gap is too narrow. The cell has 156 sites, on r²SCAN's lattice, with one mean-value k-point and smooth cutoffs centred on 480 eV (HSE06 and HISS) and 510 eV (DD-r²SCAN and r²SCAN). Each charge's start came from a search of many sites, shapes and spins in r²SCAN and HSE06, on an earlier build, or from further HSE06 relaxations that bettered it. HSE06 relaxed those starts. To find two states that a downhill path joins, one charge's structure is then given the other charge and relaxed. Each method relaxed both states at those spins, and followed each along the line through the minima, with closed shells kept unpolarised. Lower electronic states were searched for at both minima's structures, and not at the other points. The points take a looser SCF tolerance than the default, which moved a test's energy by under 0.2 meV. Where the carrier leaves its orbital on the defect, the difference of the two curves is extended as a straight line. Levels have Kumagai and Oba's correction (Phys. Rev. B 89, 195205), and count from that method's own band edges. The ions beyond the cell are added, as a second vibration that a point charge displaces, to the relaxation energies, Huang–Rhys factors, light, barriers and cross-sections. Cross-sections follow Alkauskas, Yan and Van de Walle (Phys. Rev. B 90, 075202), on each method's anharmonic curves. All take HSE06's electron–phonon coupling with the bands within 26 meV of the edge, uncorrected for the cell's charge, and a point charge's Sommerfeld factor at HSE06's harmonic mean mass. That analysis is by our own code. There is no spin–orbit coupling, dispersion term, vibrational entropy or narrowing of the gap by vibrations.", "lab_check": {"result": "This kind missed most of the marks that were set before it was compared with measurements. Only its levels passed. The figures are HSE06's, mostly for Si, Ge and GaN, and no gate oxide or silicon nitride was checked.", "levels": "Passed in HSE06 and DD-r²SCAN, and missed in the other two. 55 of 57 were found, and missed by 0.13 eV on average (10% of the gap), and by up to 0.67. DD-r²SCAN's missed by 0.13, HISS's by 0.18 and r²SCAN's by 0.28. Differences within a host missed by 0.14 eV, which is 90% of their mean size, though those over 0.2 eV had the right sign in 93% of pairs. The only three in oxides (Ga₂O₃ and ZnO) were all about 0.4 eV too shallow (34 to 71% of their depth). HSE06's gaps of GaN and AlN are 8% too narrow, and the other hybrids' 5 to 16% too wide. Oxides' gaps may be further off.", "relaxation_energies": "Missed. 20 were too large by 0.17 eV on average (53% of the measured mean), as an offset and not a factor, and the other hybrids' were larger still. In GaN about 0.07 eV of that comes from how the measured ones are defined. Changes within a host were good to 28%, and those over 0.1 eV had the right sign in 96% of pairs. Ten phonon energies were 37% too low, largely as they leave out the ions beyond the cell.", "light": "Missed. All 16 energies were too low, by 0.45 eV on average (17%; DD-r²SCAN's missed by 12% and HISS's by 11%) and by up to 1.3 in ZnO, though changes over 0.2 eV within a host all had the right sign. Ten widths in GaN were within 11% on average, but their order was unreliable.", "cross_sections": "Missed badly. 30 of 44 got a value. The 16 that release under three times their relaxation energy were off by a median factor of 10, and by up to 10⁵. The other 14 were off by a median factor of about 6,000, and by up to 10¹⁰ or more, nearly all too low, as were all 7 at attractive centres.", "barriers": "Missed. The cross-sections' own had a value for only 11, which missed by 0.02 eV on average, or as much as their size. Of the 16 classical barriers on the curves, 8 were under 0.1 eV, and the rest were 0.12 to 2.3 eV. So a high barrier or a small cross-section here doesn't show that the real capture is slow."}, "known_error": "A random sample, of 69 levels of 25 defects, was repeated in HSE06 in a cell about twice as large, at one k-point. In gaps over 2 eV the levels moved by 0.3% of the gap on average, the relaxation energies by 1.5% of their mean and the barriers by 5% of theirs. In narrower gaps those were 1.3%, 7% and 27%, the last mostly in a few cases. Cross-sections typically moved under twofold, but at worst by over 10⁵ (in Ge). By the later, fuller set of those repeats, about one in nine distances between the minima, and one in seven Huang–Rhys factors, moved by 10% or more. Searching 26 crossings in all coordinates changed their barriers by about 20% of their mean, and lowered 5 by over 0.1 eV. In a small cell, VASP's HSE06 repeated 172 sums of the two relaxation energies to 0.3% of their mean in the wider gaps, and to 0.5% in the narrower. In one more it ended in another electronic state, and was 55% higher. A barrier that rests on an extended curve is rough. Searching 61 defects again, with three times the random moves, found a lower state at 7 of their 183 stable charges (4%).", "definitions": "Q is the mass-weighted distance along the straight line from the higher charge's minimum (x = 0) to the lower's (x = 1). A charge's relaxation energy is its energy at the other's structure above its own minimum. Its phonon energy is from the cell's curvature along Q about that minimum, and its Huang–Rhys factor counts the phonons in its relaxation. A barrier on the curves is the least classical energy at which the two states meet, with the carrier at its band's edge. Tunnelling or a crossing off the line can make a real activation energy far lower, and a repulsive centre's field adds to it. Marcus's is (released − λ)²/4λ, for the mean relaxation energy λ, where the two are within twofold. A capture is inverted if it releases more than the final charge's relaxation energy. Light's energies are vertical ones, between the level and that band's edge. They're given where they lie in the gap and both charges keep the carrier on the defect, and don't show that it glows. A width is at half height, for a Gaussian. It takes one vibration along the line for all those in the cell, and so is narrower than they would give wherever soft and stiff ones both take part. A cross-section is for direct capture by many phonons alone, into one final structure, and is the coefficient over √(3kT/m), with the density-of-states mass. It leaves out capture through excited or hydrogen-like states, other vibrations, Auger capture and light, so a real one can be far larger. The carrier is taken to be in its band, though many oxides trap holes by themselves. A host's atom between the sites, with an empty site beside it, has sometimes just swung aside by about 1 Å, with its bonds whole. A small v is a vacancy.", "band_gap_eV": {"HSE06": 3.21, "DD-r²SCAN": 3.69, "HISS": 4.06, "r²SCAN": 2.36}, "level_above_valence_band_eV": {"HSE06": 2.03, "DD-r²SCAN": 2.29, "HISS": 2.43, "r²SCAN": 1.5}, "distance_between_the_minima_u½Å": {"HSE06": 1.35, "DD-r²SCAN": 1.35, "HISS": 1.38, "r²SCAN": 1.31}, "longest_move_of_an_atom_Å": {"HSE06": 0.07, "DD-r²SCAN": 0.07, "HISS": 0.07, "r²SCAN": 0.07}, "part_of_each_relaxation_energy_from_ions_beyond_the_cell_eV": 0.14, "states": [{"charge": 1, "net_spin_μB": 1, "structure_in_HSE06": "One Sn lies on a 4-fold site of Ga, with 5 N at 2.06 to 2.32 Å. One N lies 0.82 Å from a 4-fold site of N, with 1 N at 1.34 Å, 2 Ga at 1.93 Å and 1 Sn at 2.32 Å. Those two atoms are 2.32 Å apart. Of the host's other atoms, these have drawn apart: Ga–N from 1.95 to 2.63 Å and N–Ga from 1.95 to 2.63 Å.", "relaxation_energy_eV": {"HSE06": 0.73, "DD-r²SCAN": 0.74, "HISS": 0.79, "r²SCAN": 0.67}, "phonon_energy_meV": {"HSE06": 52, "DD-r²SCAN": 53, "HISS": 54, "r²SCAN": 51}, "Huang_Rhys_factor": {"HSE06": 13.0, "DD-r²SCAN": 13.0, "HISS": 14.0, "r²SCAN": 12.0}}, {"charge": 0, "net_spin_μB": 0, "structure_in_HSE06": "One Sn lies on a 4-fold site of Ga, with 5 N at 2.07 to 2.24 Å. One N lies 0.87 Å from a 4-fold site of N, with 1 N at 1.44 Å, 2 Ga at 1.87 Å and 1 Sn at 2.24 Å. Those two atoms are 2.24 Å apart. Of the host's other atoms, these have drawn apart: Ga–N from 1.95 to 2.63 Å and N–Ga from 1.95 to 2.59 Å.", "relaxation_energy_eV": {"HSE06": 0.74, "DD-r²SCAN": 0.75, "HISS": 0.8, "r²SCAN": 0.69}, "phonon_energy_meV": {"HSE06": 53, "DD-r²SCAN": 53, "HISS": 54, "r²SCAN": 52}, "Huang_Rhys_factor": {"HSE06": 13.0, "DD-r²SCAN": 13.0, "HISS": 14.0, "r²SCAN": 12.0}}], "electron_capture": {"reaction": "Sn_Ga–N_i(+1) + e⁻ → Sn_Ga–N_i(0)", "centre": "attractive", "energy_released_eV": {"HSE06": 1.18, "DD-r²SCAN": 1.4, "HISS": 1.63, "r²SCAN": 0.87}, "barrier_on_the_curves_eV": {"HSE06": 0.07, "r²SCAN": 0.01}, "Marcus's_barrier_eV": {"HSE06": 0.07, "DD-r²SCAN": 0.14, "HISS": 0.22, "r²SCAN": 0.01}, "emitted_light_eV": {"HSE06": 0.44, "DD-r²SCAN": 0.64, "HISS": 0.83, "r²SCAN": 0.18}, "its_width_at_0_K_eV": {"DD-r²SCAN": 0.5, "HISS": 0.51}, "absorbed_light_that_frees_the_carrier_eV": {"HSE06": 1.91, "DD-r²SCAN": 2.14, "HISS": 2.42, "r²SCAN": 1.54}, "doubts_on_the_cross_section": "The coupling along the line is very weak, as it is where symmetry forbids it, so other vibrations, or a band just past the edge, may carry the capture. With the coupling at Sn_Ga–N_i(+1) instead, HSE06 gives 2e-19 cm². An attractive centre often captures much faster through its hydrogen-like states.", "direct_multiphonon_cross_section_at_300_K_cm²": {"HSE06": 3.4e-17, "DD-r²SCAN": 8e-18, "HISS": 1.7e-18, "r²SCAN": 1e-16}, "its_range_among_the_hybrids_in_decades": 1.3, "in_HSE06": {"coupling_eV_per_u½Å": 0.0029, "coupling_taken_at": "Sn_Ga–N_i(0)", "Sommerfeld_factor_at_300_K": 7.4, "coefficient_at_300_K_cm³_per_s": 8.9e-10, "cross_section_cm²": {"150 K": 5.5e-17, "450 K": 2.9e-17}, "its_activation_energy_near_300_K_eV": -0.01}}, "hole_capture": {"reaction": "Sn_Ga–N_i(0) + h⁺ → Sn_Ga–N_i(+1)", "centre": "neutral", "energy_released_eV": {"HSE06": 2.03, "DD-r²SCAN": 2.29, "HISS": 2.43, "r²SCAN": 1.5}, "barrier_rests_on_an_extended_curve_in": "r²SCAN", "Marcus's_barrier_eV": {"HSE06": 0.58, "DD-r²SCAN": 0.8, "HISS": 0.84, "r²SCAN": 0.25}, "emitted_light_eV": {"HSE06": 1.31, "DD-r²SCAN": 1.55, "HISS": 1.64, "r²SCAN": 0.83}, "its_width_at_0_K_eV": {"HSE06": 0.48, "DD-r²SCAN": 0.49, "HISS": 0.51, "r²SCAN": 0.46}, "absorbed_light_that_frees_the_carrier_eV": {"HSE06": 2.77, "DD-r²SCAN": 3.05, "HISS": 3.23, "r²SCAN": 2.18}, "direct_multiphonon_cross_section_at_300_K_cm²": {"HSE06": 9.6e-21, "DD-r²SCAN": 2.3e-22, "HISS": 1.1e-22, "r²SCAN": 3.8e-18}, "its_range_among_the_hybrids_in_decades": 1.9, "in_HSE06": {"coupling_eV_per_u½Å": 0.012, "coupling_taken_at": "Sn_Ga–N_i(+1)", "Sommerfeld_factor_at_300_K": 1.0, "coefficient_at_300_K_cm³_per_s": 9.6e-14, "cross_section_cm²": {"150 K": 4.3e-21, "450 K": 3.5e-20}, "its_activation_energy_near_300_K_eV": 0.06}}, "agreement_between_methods": {"the_level_lies": {"in the gap's upper half": "HSE06, DD-r²SCAN, HISS and r²SCAN"}, "the_lower_barrier_on_the_curves_is": {"the electron's": "HSE06, DD-r²SCAN, HISS and r²SCAN"}, "the_electron's_capture_is": {"inverted": "HSE06, DD-r²SCAN, HISS and r²SCAN"}, "the_hole's_capture_is": {"inverted": "HSE06, DD-r²SCAN, HISS and r²SCAN"}, "range_of_λ_among_the_hybrids_as_percent_of_its_mean": 8}, "atoms_in_HSE06": {"orbital_that_takes_the_carrier": "By Löwdin's projections at x = 0.5 and one k-point, which can make like atoms differ, it has 58% on N2 (mostly p) and 17% on N1 (mostly p), and 1% on the half of the atoms that is furthest from the defect.", "bonds_and_near_distances_that_change_most_Å_from_+1_to_0": ["N2–N1 1.342 → 1.438", "Ga4–N2 1.925 → 1.832", "Sn1–N1 2.319 → 2.243", "N2–Ga3 1.892 → 1.825", "Ga1–N1 1.931 → 1.867", "Ga2–N1 1.933 → 1.870"], "columns": "atom | place at x = 0, in Å from the defect's middle | move to x = 1, in Å | moments at x = 0 and 1, in μB | Bader charges likewise", "nearest_atoms": ["Sn1 | -0.17 -0.10 1.14 | 0.01 0.01 -0.05 | 0.00 0.00 | 2.13 2.13", "N1 | 0.17 0.10 -1.14 | 0.05 0.02 0.03 | 0.20 0.00 | -1.03 -1.19", "N2 | -0.64 -0.36 -2.11 | -0.03 0.01 -0.04 | 0.54 0.00 | -0.80 -1.16", "Ga1 | 1.69 -1.09 -1.12 | -0.04 0.02 0.00 | 0.04 0.00 | 1.70 1.70", "Ga2 | -0.10 2.01 -1.12 | 0.00 -0.05 -0.01 | 0.04 0.00 | 1.70 1.71", "N3 | -1.92 -1.10 0.69 | 0.00 0.00 -0.01 | 0.00 0.00 | -1.66 -1.67", "N4 | -0.18 1.94 0.82 | -0.01 0.03 0.02 | 0.02 0.00 | -1.67 -1.68", "N5 | 1.60 -1.12 0.82 | 0.02 -0.02 0.03 | 0.02 0.00 | -1.67 -1.68", "N6 | -0.19 -0.11 3.28 | 0.00 0.00 -0.01 | 0.00 0.00 | -1.67 -1.67", "Ga3 | -2.09 -1.20 -1.25 | 0.05 0.03 -0.04 | 0.02 0.00 | 1.70 1.70", "Ga4 | -0.24 -0.13 -3.98 | -0.01 -0.01 0.06 | 0.03 0.00 | 1.70 1.70"]}, "curves_in_HSE06": {"columns": "x | Q in u½Å | the cell's energy in eV above its own minimum, of Sn_Ga–N_i(+1) | of Sn_Ga–N_i(0). Brackets mark a point that the curve leaves out, as one charge's electrons are changing their state there or before it, and a dash one that wasn't obtained.", "points": ["-2.04 | -2.76 | 2.607 | (4.776)", "-1.51 | -2.04 | 1.407 | (3.532)", "-1.00 | -1.35 | 0.605 | 2.334", "-0.49 | -0.66 | 0.142 | 1.305", "0.00 | 0.00 | 0.000 | 0.595", "0.25 | 0.34 | 0.037 | 0.336", "0.50 | 0.68 | 0.147 | 0.150", "0.75 | 1.01 | 0.330 | 0.038", "1.00 | 1.35 | 0.584 | 0.000", "1.48 | 2.00 | 1.272 | 0.143", "1.99 | 2.68 | 2.268 | 0.605", "2.49 | 3.37 | 3.532 | 1.406", "3.02 | 4.07 | (4.812) | 2.608"]}, "host_crystal": {"primitive_cell_Å": ["3.1839 0.0000 0.0000", "-1.5920 2.7574 0.0000", "0.0000 0.0000 5.1846"], "supercell_matrix": [[3, -1, 1], [-2, -3, 2], [1, -2, -2]], "nearest_image_Å": 12.6, "means_over_directions_in_r²SCAN": {"optical_permittivity": 5.43, "static_permittivity": 9.95, "mean_longitudinal_optical_phonon_meV": 91}, "masses_of_one_band_and_valley_in_HSE06": {"electron": {"density_of_states": 0.2, "harmonic_mean": 0.2}, "hole": {"density_of_states": 1.4, "harmonic_mean": 0.51}}}, "run_times": ["HSE06 relaxation and search for lower electronic states in our DFT code, 3 runs (157 atoms): 19 to 35 s each on one H100.", "HSE06 in our DFT code: both charges' relaxations, the points of both curves, and the searches for lower electronic states (157 atoms): 167 s on one H100.", "HSE06 relaxation of the perfect supercell, and band edges in the primitive cell, in our DFT code (156 atoms): 19 s on one H200.", "HSE06 electron–phonon couplings with the band edges in our DFT code (157 atoms): 135 s on one H100.", "DD-r²SCAN in our DFT code: both charges' relaxations, the points of both curves, and the searches for lower electronic states (157 atoms): 287 s on one H100.", "DD-r²SCAN relaxation of the perfect supercell, and band edges in the primitive cell, in our DFT code (156 atoms): 17 s on one H200.", "HISS in our DFT code: both charges' relaxations, the points of both curves, and the searches for lower electronic states (157 atoms): 216 s on one H100.", "HISS relaxation of the perfect supercell, and band edges in the primitive cell, in our DFT code (156 atoms): 28 s on one H200.", "r²SCAN in our DFT code: both charges' relaxations, the points of both curves, and the searches for lower electronic states (157 atoms): 983 s on 32 vCPUs (AMD EPYC 9755).", "r²SCAN relaxation of the perfect supercell, and band edges in the primitive cell, in our DFT code (156 atoms): 12 s on one H200."]}